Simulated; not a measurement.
{"formula": "CsTmZnTe3", "space_group": "Cmcm", "property": "point defect", "of": {"defect": "Ba on Cs's site"}, "method": {"name": "HSE06 supercell at one k-point, with the atoms held where r²SCAN+rVV10 left them after a search in PBEsol, and corrected for its size", "program": "VASP 6.6.1, with our DFT code for the band gap and the permittivities, and pydefect 0.10.1 for the correction", "known_error": "Twenty donors' levels were 0.13 eV from measured ones on average, but the eight deeper than 0.1 eV were 0.3 off and the worst 1.2."}, "notes": ["Charges from +1 to −1 were calculated, in a supercell of 48 atoms whose images lie 10.6 Å apart. There, at one mean-value k-point, away from Γ, VASP relaxed eleven defect structures with PBEsol, and then, with r²SCAN+rVV10, the best at each charge that the defect held. A relaxation stops, often at its first step in the second functional, once it is predicted to gain under 4 meV more in the first or 8 meV in the second, and that gain is counted. One that runs out of steps may have up to 50 meV left. The size correction (after Kumagai and Oba) uses a static permittivity of 7.1 to 13.5 by axis.", "This Ba has its usual valence at a charge of +1, so at −1 the last electrons may be trapped on the host's atoms beside it. Only the nearest neighbours are listed, so longer bonds may be left out.", "The remaining notes are on the crystal's structure and ground state.", "Tm is calculated as trivalent, with its 4f electrons held in the core, so their moment and levels are left out. Its PAW file is pslibrary's, regenerated with an added f projector that was set by agreement with VASP.", "Tm's empty 4f level may really lie below the conduction band, and narrow the gap.", "The gap in r²SCAN+rVV10 is typically 20 to 30% too narrow, by our tests.", "With spin–orbit coupling a gap in r²SCAN+rVV10 is usually too narrow, so it needn't be nearer the real one than the gap without.", "The ground state's values with spin–orbit coupling are our DFT code's without it, plus the changes that VASP finds in r²SCAN, since our DFT code can't add it with our PAW files that hold 4f electrons in the core."], "caution": "Some of these results are doubtful; see the notes after them.", "values": {"host_band_gap_eV": 2.09, "stable_charges": [1, -1], "further_charges_may_be_stable": true, "transition_levels": [{"charges": "+1/-1", "above_valence_band_eV": 1.97, "below_conduction_band_eV": 0.11}]}, "structure": {"cell": {"a": 4.346, "b": 16.742, "c": 11.509}, "sites": [["Cs", "4c", 0, 0.2549, 0.25], ["Tm", "4a", 0, 0, 0], ["Zn", "4c", 0, 0.5401, 0.25], ["Te", "4c", 0, 0.9419, 0.25], ["Te", "8f", 0, 0.3784, 0.5547]], "relaxed_in": "r²SCAN+rVV10", "starting_structure": "a measured one from the Crystallography Open Database"}, "ground_state": {"method": "r²SCAN+rVV10", "program": "our DFT code", "energy_above_hull_meV_per_atom": 0, "magnetic_order_without_4f_moments": "none"}, "notes_on_the_results": {"notes": ["VASP then ran HSE06 on two of the defect's structures and on the perfect cell, with the atoms held. Those are the states that were stable in r²SCAN or might become so, and the hybrid hasn't tested any other charge. The valence-band top is the perfect cell's highest level, moved by r²SCAN's step from its k-point to the true top, and the gap of 2.1 eV is HSE06's by our DFT code. These values leave out spin–orbit coupling, which narrows the ground state's gap by 0.24 eV. The 4f electrons of Tm are held in the core, so any band edge, level or trapping that they would bring is left out.", "As the Fermi level rises through the gap, the defect's charge goes from +1 to −1. (+1/−1) lies 1.97 eV above the valence-band top and 0.11 eV below the conduction-band bottom. It takes more than one electron at once, but there the charge 0 lies 0.06 eV higher by a hydrogen-like estimate, so near that a negative U isn't shown.", "Counting from the valence-band top, the study from r²SCAN+rVV10's energies, in the same gap, has (+1/−1) at 1.88 eV.", "At a charge of +1, it has 8 Te at 3.63 to 4.14 Å, 2 Zn at 4.03 to 4.10 Å and 2 Cs at 4.48 Å, where Cs had 8 Te at 3.81 to 4.07 Å, 2 Zn at 4.20 Å and 2 Cs at 4.35 Å. At a charge of −1, it has 5 Te at 3.40 to 3.58 Å, 2 Zn at 3.79 to 3.86 Å and 1 Cs at 4.41 Å, where Cs had 8 Te at 3.81 to 4.07 Å, 2 Zn at 4.20 Å and 2 Cs at 4.35 Å (of which 1 Cs is now 4.62 Å away and 3 Te are now 4.18 to 4.41 Å away), and lies 0.6 Å off the site, and one Te atom has moved 1.0 Å towards the defect's site.", "At a charge of −1 the extra electrons spread widely from each of the search's usual starting structures that settled in PBEsol, whose conduction band lies too low. So four distorted starting structures were relaxed again at a k-point where that band lies 0.51 eV higher. The lowest structure that kept those electrons localised was relaxed in r²SCAN+rVV10 at the usual k-point, and kept them there too.", "The level (+1/−1) lies so near the conduction-band bottom that the charge −1 may not be stable.", "The remaining notes are on the crystal's structure and ground state.", "The ground state's band edges weren't searched for again with spin–orbit coupling, so its gap with that may be too wide."]}, "run_times": {"this_property": ["Our DFT code, r²SCAN single point, 2 runs (12 atoms): 7 s (24 k-points) and 13 s (120 k-points) on 4 vCPUs (AMD EPYC).", "Our DFT code, r²SCAN single point with band energies (12 atoms, 24 k-points, bands at 49 k-points): 9 s on 16 vCPUs (Intel Xeon).", "Our DFT code, r²SCAN single point with band energies, 2 runs (12 atoms): 7 s (24 k-points, bands at 8 k-points) and 18 s (81 k-points, bands at 4 k-points) on 4 vCPUs.", "Our DFT code, HSE06 single point with band energies (12 atoms, 24 k-points, bands at 1 k-point): 2.1 min on 16 vCPUs (Intel Xeon).", "Our DFT code, r²SCAN DFPT Γ-point phonons, permittivity and Born charges with their ground state (12 atoms, 48 k-points, 768-point k-mesh for the field's response in a reduced basis): 4.2 min on one H100 GPU.", "pydefect, finite-size charge corrections, 13 runs: 2 to 3 s each on 4 vCPUs, summing to 31 s.", "Its runs, timed or not, include those on the perfect crystal, and the semilocal search for the defect's structures."]}}